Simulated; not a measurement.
{"formula": "MgPdZn11", "space_group": "C2/m", "property": "relaxed structure and formation energy", "method": {"name": "r²SCAN", "program": "dft", "known_error": "On alloys and other crystals with few anions or none in our tests, it missed measured formation enthalpies by 0.05 eV per atom and volumes by 1.5% on average. Its competing phases and elements may have used any of our builds. Put on one zero, their energies agreed within 0.13 meV per atom in nine of ten, but about one magnetic run in fifty ended in another state."}, "notes": ["A learned potential took the relaxation's first steps, and DFT finished it. No distortion of lower symmetry was looked for, except any that an order of spins or orbitals brings, so the crystal may be unstable against one.", "The hull is built from a list of measured and predicted phases of these elements, in the same method. Most of those were relaxed by a learned potential and then loosely by DFT, which in a few left the potential's cell as it was.", "In our tests the cohesive energies of 22 transition metals missed by 0.4 eV per atom on average, and a compound carries its elements' errors in proportion.", "The states at the Fermi level are averaged over about 0.1 eV.", "A label such as Zn1 counts that element's sites, in the structure's order.", "The formation energy is relative to hcp Mg, fcc Pd (ferromagnetic in r²SCAN, unlike the real metal; the moments lower that metal by about 10 meV per Pd atom) and hcp Zn.", "Our list of phases has no other structure of this formula, so none was compared."], "structure": {"cell": {"a": 5.134, "b": 12.554, "c": 6.539, "beta": 112.04}, "sites": [["Mg", "2a", 0, 0, 0], ["Pd", "2c", 0, 0, 0.5], ["Zn", "2d", 0, 0.5, 0.5], ["Zn", "4e", 0.25, 0.25, 0], ["Zn", "8j", 0.1056, 0.3895, 0.2156], ["Zn", "8j", 0.168, 0.1743, 0.3533]], "relaxed_in": "r²SCAN", "before_relaxation": {"source": "a calculated one from the Alexandria database", "space_group": "C2/m", "cell": {"a": 5.299, "b": 12.8, "c": 6.495, "beta": 111.34}, "sites": [["Mg", "2a", 0, 0, 0], ["Pd", "2c", 0, 0, 0.5], ["Zn", "2d", 0, 0.5, 0.5], ["Zn", "4e", 0.25, 0.25, 0], ["Zn", "8j", 0.1085, 0.3899, 0.2147], ["Zn", "8j", 0.1616, 0.174, 0.3523]]}}, "values": {"formation_energy_eV_per_atom": -0.12, "energy_above_hull_meV_per_atom": 52, "cohesive_energy_eV_per_atom": 1.81, "band_gap_eV": 0.0, "states_at_fermi_level_per_eV_per_atom": 0.29, "unenhanced_sommerfeld_coefficient_mJ_per_K2_per_mol_of_atoms": 0.68, "density_g_per_cm3": 7.22, "volume_Å3_per_atom": 15.03, "magnetic_order": "none", "dimensions_of_bonding": 3, "is_polar": false, "nearest_neighbours_Å": {"Zn–Zn": 2.53, "Pd–Zn": 2.57, "Mg–Zn": 3.06}, "neighbours": {"Mg": "18 Zn at 3.06 to 3.39 Å and 2 Pd at 3.27 Å", "Pd": "10 Zn (2 at 2.57, 4 at 2.58 and 4 at 2.66 Å) and 2 Mg at 3.27 Å [icosahedron]", "Zn1": "8 Zn (4 at 2.54 and 4 at 2.72 Å), 2 Pd at 2.57 Å and 2 Mg at 3.31 Å [icosahedron]", "Zn2": "10 Zn at 2.53 to 2.67 Å and 2 Mg at 3.39 Å [icosahedron]", "Zn3": "9 Zn at 2.53 to 2.83 Å, 1 Pd at 2.58 Å and 2 Mg at 3.19 and 3.21 Å [distorted icosahedron]", "Zn4": "12 Zn at 2.61 to 3.22 Å, 1 Pd at 2.66 Å and 1 Mg at 3.06 Å"}, "lowest_mixture_of_other_formulas": [{"formula": "Mg2Zn11", "space_group": "Pm-3", "share_of_atoms": 0.5, "formation_energy_eV_per_atom": -0.084, "structure_is_from": "the Materials Project"}, {"formula": "Pd2Zn11", "space_group": "I-43m", "share_of_atoms": 0.5, "formation_energy_eV_per_atom": -0.261, "structure_is_by_analogy": true}], "energy_above_that_mixture_meV_per_atom": 52}, "notes_on_the_results": {"notes": ["No lower state came from starting with parallel spins."]}, "run_times": {"relaxation_and_ground_state": ["The learned potential PET-MAD, first guess at the structure, which DFT may not use (13 atoms): 8 s on 4 vCPUs (AMD EPYC).", "r²SCAN single point, 2 runs (13 atoms): 18 s (192 k-points, light settings) and 20 s (48 k-points, spin-polarised) on 4 vCPUs (Intel Xeon).", "r²SCAN single point, 3 runs (13 atoms): from 11 s to 17 s (both of those: 192 k-points, spin-polarised, light settings) on 16 vCPUs (Intel Xeon), summing to 43 s.", "r²SCAN relaxation, 2 runs (13 atoms): 30 s (240 k-points, 7 steps) and 35 s (450 k-points, 6 steps) on 16 vCPUs (Intel Xeon).", "r²SCAN single point with band energies (13 atoms, 240 k-points, bands at 338 k-points): 17 s on 16 vCPUs (Intel Xeon).", "Together these used 36 vCPU-minutes."]}}